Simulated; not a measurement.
{"formula": "CsBr2F", "space_group": "P4/mmm", "property": "electric field gradients and quadrupole couplings", "method": {"name": "r²SCAN+rVV10", "program": "dft", "known_error": "In our tests on 74 crystals, 83 quadrupole couplings of various elements lay typically 10% from the measured ones, and within 25% four times in five, though small ones can be far off."}, "notes": ["The gradients are for atoms at rest. Vzz is the tensor's principal value of largest size. A coupling is the size of eQVzz/h, for the isotope's tabulated quadrupole moment Q (Stone, IAEA, INDC(NDS)-0833, 2021).", "The remaining notes are on the crystal's structure and ground state.", "The gap of a halide in r²SCAN+rVV10 is typically 25 to 35% too narrow, by our tests."], "values": {"sites": {"Cs": {"Vzz_1e21_V_per_m2": 9.04, "asymmetry": 0.0, "isotope": "133Cs", "quadrupole_coupling_size_MHz": 0.75, "highest_NQR_line_MHz": 0.161}, "Br": {"Vzz_1e21_V_per_m2": 97.7, "asymmetry": 0.0, "Vzz_axis": "along c (along its bonds to Br and F)", "isotope": "79Br", "quadrupole_coupling_size_MHz": 729, "highest_NQR_line_MHz": 365}, "F": {"Vzz_1e21_V_per_m2": 8.96, "asymmetry": 0.0}}}, "structure": {"cell": {"a": 4.199, "c": 7.296}, "sites": [["Cs", "1a", 0, 0, 0], ["Br", "2h", 0.5, 0.5, 0.3378], ["F", "1c", 0.5, 0.5, 0]], "relaxed_in": "r²SCAN+rVV10", "starting_structure": "a calculated one from the Materials Project"}, "ground_state": {"method": "r²SCAN+rVV10", "program": "dft", "energy_above_hull_meV_per_atom": 11, "magnetic_order": "none"}, "notes_on_the_results": {"notes": ["By Löwdin's projections, Br's p orbital along the axis of Vzz holds 1.09 electrons, and the two across it 1.94 each on average. These counts move charge from anions to cations, so they compare only between sites with like neighbours, and to about 0.03 electron. In our tests such counts followed large changes of a gradient, but not always those of about 10%."]}, "run_times": {"this_property": ["r²SCAN+rVV10 single point with electric field gradients (4 atoms, 294 k-points): 6 s on 4 vCPUs (AMD EPYC).", "r²SCAN+rVV10 single point (4 atoms, 294 k-points): 6 s on 4 vCPUs (AMD EPYC).", "Together these used 48 vCPU-seconds."]}}